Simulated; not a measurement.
{"formula": "K4BeP2", "space_group": "R-3m", "property": "effective masses", "method": {"name": "r²SCAN+rVV10 without spin–orbit coupling or phonons, as the bare bands' conductivity masses, averaged over each edge's carriers at 300 K", "program": "The DFT code and BoltzTraP2 26.3.1", "known_error": "We have no test on bands as narrow as its holes', whose masses depend strongly on the functional, and whose real carriers often hop as small polarons, while in our tests the electrons' masses of 12 semiconductors were 8% off HSE06's."}, "notes": ["A carrier's mass is the harmonic mean over directions.", "The distance to the next band is the least at one k-point, among the states within 0.1 eV of the edge.", "Coordinates of k are in the reciprocal axes of the conventional cell.", "The remaining notes are on the crystal's structure and ground state.", "The gap in r²SCAN+rVV10 is typically 20 to 30% too narrow, by our tests."], "structure": {"cell": {"a": 5.529, "c": 25.056}, "sites": [["K", "6c", 0, 0, 0.2085], ["K", "6c", 0, 0, 0.3761], ["Be", "3a", 0, 0, 0], ["P", "6c", 0, 0, 0.0791]], "relaxed_in": "r²SCAN+rVV10", "starting_structure": "a measured one from the Crystallography Open Database"}, "values": {"electron_mass_mₑ": 0.34, "electron_masses_by_direction_mₑ": {"in the ab plane": 0.33, "along c": 0.35}, "electron_density_of_states_mass_mₑ": 0.33, "effective_density_of_conduction_states_at_300_K_per_cm3": 4.7e+18, "conduction_bottom_at": "Γ", "distance_to_the_next_conduction_band_eV": 1.71, "hole_mass_mₑ": 4.6, "hole_masses_by_direction_mₑ": {"in the ab plane": 3.3, "along c": 21}, "hole_density_of_states_mass_mₑ": 15, "effective_density_of_valence_states_at_300_K_per_cm3": 1.4e+21, "valence_top_at": "zone-boundary point k = (0.5, 0, 0.5)", "distance_to_the_next_valence_band_eV": 0.0}, "ground_state": {"method": "r²SCAN+rVV10", "program": "dft", "energy_above_hull_meV_per_atom": 0, "magnetic_order": "none"}, "run_times": {"this_property": ["r²SCAN+rVV10 single point with band energies, 3 runs (7 atoms, 49 k-points): from 5 s (bands at 34 k-points) to 7 s (bands at 35 k-points) on 4 vCPUs (AMD EPYC), summing to 17 s.", "r²SCAN+rVV10 single point with band energies, 4 runs (7 atoms, 49 k-points): from 6 s (bands at 211 k-points) to 11 s (bands at 320 k-points) on 16 vCPUs (AMD EPYC), summing to 31 s.", "BoltzTraP2, band interpolation and Boltzmann transport (7 atoms, 3 bands, 429 irreducible k-points): 12 s on 4 vCPUs (AMD EPYC).", "Together these used 10 vCPU-minutes."]}}